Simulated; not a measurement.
{"series": "CH2CH2I* + O* → CH2ICH* + OH*, on the clean faces of conductors", "what_changes": "the face", "about": "These values are gathered from the members' own records, and the series may have further members that aren't given here. A pair of members is compared in the methods that have both. The methods disagree on it if two put it in opposite orders, each by more than any stated margin, and it's otherwise too close to tell if one is within that margin. Signs are counted likewise. A percentage is null where the mean size is within the margin. Agreement between methods doesn't show that they're right.", "quantities": [{"quantity": "the barrier, as the rise from the reactants to the highest of them, the top and the products, in eV", "methods_and_checks": ["Plane-wave PAW DFT. rev-vdW-DF2 made the structures and vibrations, from starts that learned potentials proposed, and r²SCAN+rVV10, optB88-vdW and RPBE are single points on those structures. optB88-vdW is close kin to rev-vdW-DF2, so their agreement shows little, and RPBE has no dispersion, so it binds large fragments too weakly. A star marks what is adsorbed. Each fragment is alone in its cell on a clean face, where a film that grows is crowded and rough. Energies are electronic, with no zero-point energy unless they say so. Against 15 barriers of small molecules on Ru, Rh, Ir and NiAl, derived from measurements (three are those of functionals that match molecular beams, one of them RPBE), the mean absolute error was 0.41 eV (46% of the mean size) in rev-vdW-DF2, 0.50 (55%) in r²SCAN+rVV10, 0.35 (39%) in optB88-vdW and 0.16 (18%) in RPBE. On average rev-vdW-DF2 put the 7 from the gas 0.56 eV (77%) too low, the 5 splittings on the surface 0.29 eV (31%) too low and the 3 recombinations 0.28 eV (22%) too high. In rev-vdW-DF2, 29 differences between them of over 0.2 eV (0.87 on average) were 58% off, and 86% had the right sign. So rev-vdW-DF2 missed our pass mark (0.2 eV and 25%, with differences under 50% off and 85% right in sign). RPBE met it. Trends between faces are barely tested. No measured case had a halogen, a precursor or a large ligand, or was on Mo or a silicide."], "members": [{"member": "Mo(110)", "note": "On the lowest proposed path DFT couldn't converge this step's saddle, so the barrier is only an estimate, which may be too high or too low.", "r²SCAN+rVV10": 0.64, "RPBE": 0.66}, {"member": "W(110)", "note": "On the lowest proposed path DFT couldn't converge this step's saddle, so the barrier is only an estimate, which may be too high or too low. ", "rev-vdW-DF2": 1.03, "r²SCAN+rVV10": 1.15, "optB88-vdW": 1.02, "RPBE": 1.03}]}]}